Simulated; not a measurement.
{"formula": "BiGeTe3", "space_group": "P2_1/m", "property": "orbital make-up of the electronic states", "method": {"name": "r²SCAN+rVV10, with Löwdin's projections of the states", "program": "our DFT code", "known_error": "In our tests on 61 crystals, our DFT code and VASP agreed within 0.05 eV on a centre and 1 point on a share nine times in ten, but another choice of orbitals often changes a share by 10 to 60% of itself, and typically moves a centre by 0.1 eV, or by 0.3 for an early metal's d and 0.7 for a metal's p."}, "notes": ["Our DFT code projects the states on free atoms' orbitals, made orthogonal by Löwdin's method, and our own script averages over energy, so counts and shares are approximate.", "A shell's centre is the mean energy of the middle 80% of its filled states, over all its element's atoms, and its marks are the means around their 10% and 90% points. Its count includes its share of the bonds, so a formally empty shell has one too.", "Energies are from the Fermi level, and states are counted down to −17 eV. A shell may have gaps between its marks, so its centre is a mean and needn't be a level. Weight in a distant band can pull a mark far out, and the centre too.", "Densities of states are of both spins, and are converged to about 5%, except beside narrow peaks and in dips. Those at the Fermi level are averaged over about 0.1 eV, so beside a steep edge they take in its tail.", "The rest of the states lies in shells that aren't named, such as most elements' outer s, or in no orbital, as between the atoms.", "These states are calculated without spin–orbit coupling, which would split Bi 6p and Te 5p."], "caution": "The crystal's structure or ground state is in some doubt; see the notes after the results.", "values": {"filled_shells": {"Bi 6s": {"electrons_per_atom": 2.0, "centre_eV": -10.75, "lower_mark_eV": -13.0, "upper_mark_eV": -4.6}, "Bi 6p": {"electrons_per_atom": 2.7, "centre_eV": null, "lower_mark_eV": null, "upper_mark_eV": -1.5}, "Ge 4s": {"electrons_per_atom": 1.7, "centre_eV": -7.79, "lower_mark_eV": -11.9, "upper_mark_eV": -1.7}, "Ge 4p": {"electrons_per_atom": 2.3, "centre_eV": null, "lower_mark_eV": null, "upper_mark_eV": -1.4}, "Te 5s": {"electrons_per_atom": 1.8, "centre_eV": -10.85, "lower_mark_eV": -12.5, "upper_mark_eV": -6.6}, "Te 5p": {"electrons_per_atom": 4.2, "centre_eV": -2.37, "lower_mark_eV": -5.5, "upper_mark_eV": -0.5}}, "states_at_the_fermi_level_per_eV_per_atom": 0.32, "mean_states_per_eV_per_atom_in_ranges_from_the_fermi_level": {"−1.5 to 0 eV": 0.71, "−0.3 to 0 eV": 0.42, "0 to 0.3 eV": 0.37, "0 to 1.5 eV": 0.14}, "shares_at_the_fermi_level_percent": {"Te 5p": 70, "Ge 4s": 12, "Ge 4p": 7, "Bi 6p": 5, "Bi 6s": 3, "Te 5s": 1, "the rest": 2}, "states_at_the_fermi_level_per_eV_per_atom_of_its_element": {"Bi 6s": 0.044, "Bi 6p": 0.074, "Ge 4s": 0.2, "Ge 4p": 0.11, "Te 5s": 0.007, "Te 5p": 0.37}}, "structure": {"cell": {"a": 7.369, "b": 4.069, "c": 10.557, "beta": 86.23}, "sites": [["Bi", "2e", 0.0712, 0.25, 0.1748], ["Ge", "2e", 0.4111, 0.25, 0.7813], ["Te", "2e", 0.1155, 0.25, 0.6409], ["Te", "2e", 0.4034, 0.25, 0.3493], ["Te", "2e", 0.7285, 0.25, 1.0155]], "relaxed_in": "r²SCAN+rVV10", "starting_structure": "a calculated one from the Alexandria database"}, "ground_state": {"method": "r²SCAN+rVV10", "program": "our DFT code", "energy_above_hull_meV_per_atom": 84, "magnetic_order": "none"}, "notes_on_the_results": {"notes": ["Part of Bi 6p lies far down, among the s bands, which pull its lower mark down to −9.2 eV, and can pull its centre too, which comes out at −3.58 eV, so neither is given as a value.", "Part of Ge 4p lies far down, among the s bands, which pull its lower mark down to −11.0 eV, and can pull its centre too, which comes out at −3.90 eV, so neither is given as a value.", "Within 1.5 eV of the Fermi level the density of states, per eV and atom and averaged over about 0.1 eV, is highest (0.84) at −0.65 eV. Unaveraged, it is under 0.002, as in a gap or a very light band, from about +0.77 to +1.42 eV.", "The remaining notes are on the crystal's structure and ground state.", "The crystal's relaxation moved far from the starting structure.", "The crystal lies 84 meV per atom above another structure of this formula, one built by analogy with a form of SnGeTe₃, in space group P-31m."]}, "run_times": {"this_property": ["Our DFT code, r²SCAN+rVV10 single point with density of states (10 atoms, 180 k-points, 1,008-point k-mesh for the density of states): 55 s on 16 vCPUs (AMD EPYC)."]}}